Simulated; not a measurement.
{"formula": "N2S3O2", "space_group": "C2/c", "property": "Bader charges", "method": {"name": "r²SCAN+rVV10, with Bader's analysis of the density", "program": "our DFT code", "known_error": "In our tests on over 100 crystals, our DFT code's and VASP's mean charges of an element differed by 0.01 e in the median, and by about 0.3 e at most, in perchlorates, where our DFT code's match a calculation with all the electrons."}, "notes": ["Sites are numbered by element in the order of the structure's list, and are given only where an element's atoms differ by 0.05 e or more.", "A Bader charge is not an oxidation state: in a salt it's usually smaller, and in an alloy it also counts how the atoms share the space.", "Our own script averages the atoms' charges, and gives any maximum of the density on a bond between two like atoms of a non-metal or metalloid to those atoms."], "caution": "The crystal's structure or ground state is in some doubt; see the notes after the results.", "structure": {"cell": {"a": 16.301, "b": 4.502, "c": 6.375, "beta": 97.16}, "sites": [["N", "8f", 0.0703, 0.1387, 0.1924], ["S", "4e", 0, 0.3746, 0.25], ["S", "8f", 0.1552, 0.2304, 0.1299], ["O", "8f", 0.1721, 0.4493, 0.6215]], "relaxed_in": "r²SCAN+rVV10", "starting_structure": "a measured one from the Crystallography Open Database"}, "values": {"mean_charges_e": {"N": -1.51, "S": 1.85, "O": -1.27}, "charges_of_unlike_sites_e": {"S1": 1.34, "S2": 2.11}, "mean_basin_volumes_Å3": {"N": 15.4, "S": 16.9, "O": 17.2}}, "ground_state": {"method": "r²SCAN+rVV10", "program": "our DFT code", "energy_above_hull_meV_per_atom": 309, "magnetic_order": "none"}, "notes_on_the_results": {"notes": ["The remaining notes are on the crystal's structure and ground state.", "Learned potentials relaxed some other structures of this formula and put them higher, and DFT didn't calculate them, so one may still be lower.", "In our tests on crystals of molecules, so narrow a gap in r²SCAN+rVV10 was typically 25 to 40% narrower than HSE06's, which may itself be too narrow."]}, "run_times": {"this_property": ["Our DFT code, r²SCAN+rVV10 single point with Bader charges (14 atoms, 196 k-points): 13 s on 16 vCPUs (Intel Xeon)."]}}